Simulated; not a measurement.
{"material": "amorphous Nb₀.₆Zr₀.₄O₂.₃ on GaN", "family": "amorphous insulators on GaN and silicon carbide", "design": {"channel": "GaN", "host": "Nb", "guest": "Zr", "share": 0.4, "nitrogen": 0}, "what": "one periodic stack of amorphous Nb₀.₆Zr₀.₄O₂.₃ and GaN(0001), with two interfaces", "formula": "Ga120Nb18Zr12H18N120O78", "method": "Quenched from the melt with the learned potential PET-MAD, and partly relaxed in r²SCAN with the channel's inner planes held. The barriers use this stack's line-up, HSE06 edges for the channel, and dielectric-dependent PBE0 edges for the vibrating glass. The channel is two mirrored halves, whose backs are capped with hydrogen and face each other across a gap.", "check_against_measurements": {"summary": "Barriers for holes were compared with 18 photoemission values from three groups, mostly of simple oxides on GaN. A change of insulator within one group's values was 0.63 eV off, against 1.03 eV for predicting no change, but among the metal oxides alone it was hardly better than predicting no change. Barriers for electrons failed the same check (1.6 eV off, no better than no change), and oxynitrides, the interface's own dipole and the other properties are unchecked.", "properties": {"barrier for holes": {"bar": "missed, with an error in a change of 0.63 eV, where 0.5 was allowed and predicting no change gives 1.03", "least_change_taken_as_resolved": "0.65 eV"}}, "failed": {"barrier for electrons": "an error in a change of 1.63 eV, against a bar of 0.50 and 1.60 for predicting no change"}}, "known_limit": "Against 12 measured cases on GaN and SiC, ten of this method's conduction edges were within about 0.8 eV, as often high as low. MgO's was about 3 eV too low, and that of an oxide of Al and Ti 1.5 eV too high. So a change in the barrier for electrons between insulators was no better than predicting none.", "caveats": ["By our own rule, a cell is partly crystallised if its cations' strongest Bragg peak is over half a perfect crystal's. Glassy ones have 0.15 to 0.4 of it, and some lie between.", "The hybrid's gaps of these glasses can miss those of real films by about 2 eV either way. Silica's is 9.9 eV against a measured 8.9 (Afanas'ev and Stesmans, 2000), and MgO's barriers on GaN are 2.3 eV for holes and 0.1 for electrons, against a measured 1.2 and 2.8 (Supardan and colleagues, 2019)."], "quench_ps": 13.8, "partly_crystallised": false, "strongest_bragg_peak_of_the_cations": 0.353, "barriers_ev": {"electrons": 0.812, "holes": 1.209}, "r2scan_gap_at_one_k_point_ev": 2.419, "largest_force_left_ev_angstrom": 0.087, "structure_from_learned_potential": {"lattice_angstrom": [[9.567, 5.524, 0.0], [-9.567, 5.524, 0.0], [0.0, 0.0, 47.037]], "sites_fractional": [["Ga", 0.9961, 0.5001, 0.5985], ["Ga", 0.1643, 0.8387, 0.5994], ["Ga", 0.0016, 0.0096, 0.5984], ["Ga", 0.1666, 0.3389, 0.5966], ["Ga", 0.3332, 0.6752, 0.5965], ["Ga", 0.3334, 0.1684, 0.5964], ["Ga", 0.5005, 0.5042, 0.5895], ["Ga", 0.6678, 0.842, 0.5951], ["Ga", 0.4996, 0.0048, 0.5942], ["Ga", 0.6683, 0.3356, 0.5963], ["Ga", 0.8319, 0.6669, 0.5988], ["Ga", 0.8332, 0.1707, 0.5979], ["N", 0.1626, 0.6699, 0.5847], ["N", 0.3301, 0.0009, 0.5824], ["N", 0.1697, 0.1731, 0.5829], ["N", 0.3342, 0.5072, 0.5831], ["N", 0.4996, 0.8373, 0.5814], ["N", 0.5004, 0.3364, 0.5827], ["N", 0.6681, 0.6725, 0.5834], ["N", 0.8362, 0.0059, 0.583], ["N", 0.6687, 0.1706, 0.5823], ["N", 0.8322, 0.503, 0.5827], ["N", 0.9956, 0.8371, 0.5848], ["N", 0.9998, 0.3377, 0.5829], ["Ga", 0.165, 0.6672, 0.5424], ["Ga", 0.332, 0.9991, 0.5413], ["Ga", 0.1667, 0.1671, 0.5416], ["Ga", 0.3314, 0.5007, 0.5407], ["Ga", 0.4998, 0.8337, 0.5407], ["Ga", 0.5001, 0.3317, 0.5406], ["Ga", 0.6695, 0.6692, 0.5409], ["Ga", 0.835, 0.0019, 0.5416], ["Ga", 0.6679, 0.1672, 0.5412], ["Ga", 0.8338, 0.5006, 0.5417], ["Ga", 0.9996, 0.8341, 0.5427], ["Ga", 0.9992, 0.334, 0.5418], ["N", 0.0, 0.5, 0.5277], ["N", 0.1667, 0.8333, 0.5277], ["N", 0.0, 0.0, 0.5277], ["N", 0.1667, 0.3333, 0.5277], ["N", 0.3333, 0.6667, 0.5277], ["N", 0.3333, 0.1667, 0.5277], ["N", 0.5, 0.5, 0.5277], ["N", 0.6667, 0.8333, 0.5277], ["N", 0.5, 0.0, 0.5277], ["N", 0.6667, 0.3333, 0.5277], ["N", 0.8333, 0.6667, 0.5277], ["N", 0.8333, 0.1667, 0.5277], ["Ga", 0.0, 0.5, 0.4861], ["Ga", 0.1667, 0.8333, 0.4861], ["Ga", 0.0, 0.0, 0.4861], ["Ga", 0.1667, 0.3333, 0.4861], ["Ga", 0.3333, 0.6667, 0.4861], ["Ga", 0.3333, 0.1667, 0.4861], ["Ga", 0.5, 0.5, 0.4861], ["Ga", 0.6667, 0.8333, 0.4861], ["Ga", 0.5, 0.0, 0.4861], ["Ga", 0.6667, 0.3333, 0.4861], ["Ga", 0.8333, 0.6667, 0.4861], ["Ga", 0.8333, 0.1667, 0.4861], ["N", 0.1667, 0.6667, 0.4725], ["N", 0.3333, 1.0, 0.4725], ["N", 0.1667, 0.1667, 0.4725], ["N", 0.3333, 0.5, 0.4725], ["N", 0.5, 0.8333, 0.4725], ["N", 0.5, 0.3333, 0.4725], ["N", 0.6667, 0.6667, 0.4725], ["N", 0.8333, 1.0, 0.4725], ["N", 0.6667, 0.1667, 0.4725], ["N", 0.8333, 0.5, 0.4725], ["N", 0.0, 0.8333, 0.4725], ["N", 1.0, 0.3333, 0.4725], ["Ga", 0.1667, 0.6667, 0.4309], ["Ga", 0.3333, 1.0, 0.4309], ["Ga", 0.1667, 0.1667, 0.4309], ["Ga", 0.3333, 0.5, 0.4309], ["Ga", 0.5, 0.8333, 0.4309], ["Ga", 0.5, 0.3333, 0.4309], ["Ga", 0.6667, 0.6667, 0.4309], ["Ga", 0.8333, 1.0, 0.4309], ["Ga", 0.6667, 0.1667, 0.4309], ["Ga", 0.8333, 0.5, 0.4309], ["Ga", 0.0, 0.8333, 0.4309], ["Ga", 1.0, 0.3333, 0.4309], ["N", 0.0, 0.5, 0.4172], ["N", 0.1667, 0.8333, 0.4172], ["N", 0.0, 0.0, 0.4172], ["N", 0.1667, 0.3333, 0.4172], ["N", 0.3333, 0.6667, 0.4172], ["N", 0.3333, 0.1667, 0.4172], ["N", 0.5, 0.5, 0.4172], ["N", 0.6667, 0.8333, 0.4172], ["N", 0.5, 0.0, 0.4172], ["N", 0.6667, 0.3333, 0.4172], ["N", 0.8333, 0.6667, 0.4172], ["N", 0.8333, 0.1667, 0.4172], ["Ga", 0.0, 0.5, 0.3756], ["Ga", 0.1667, 0.8333, 0.3756], ["Ga", 0.0, 0.0, 0.3756], ["Ga", 0.1667, 0.3333, 0.3756], ["Ga", 0.3333, 0.6667, 0.3756], ["Ga", 0.3333, 0.1667, 0.3756], ["Ga", 0.5, 0.5, 0.3756], ["Ga", 0.6667, 0.8333, 0.3756], ["Ga", 0.5, 0.0, 0.3756], ["Ga", 0.6667, 0.3333, 0.3756], ["Ga", 0.8333, 0.6667, 0.3756], ["Ga", 0.8333, 0.1667, 0.3756], ["N", 0.1667, 0.6667, 0.362], ["N", 0.3333, 1.0, 0.362], ["N", 0.1667, 0.1667, 0.362], ["N", 0.3333, 0.5, 0.362], ["N", 0.5, 0.8333, 0.362], ["N", 0.5, 0.3333, 0.362], ["N", 0.6667, 0.6667, 0.362], ["N", 0.8333, 1.0, 0.362], ["N", 0.6667, 0.1667, 0.362], ["N", 0.8333, 0.5, 0.362], ["N", 0.0, 0.8333, 0.362], ["N", 1.0, 0.3333, 0.362], ["H", 0.3333, 1.0, 0.3403], ["H", 0.1667, 0.1667, 0.3403], ["H", 0.3333, 0.5, 0.3403], ["H", 0.5, 0.8333, 0.3403], ["H", 0.6667, 0.6667, 0.3403], ["H", 0.6667, 0.1667, 0.3403], ["H", 0.8333, 0.5, 0.3403], ["H", 0.0, 0.8333, 0.3403], ["H", 1.0, 0.3333, 0.3403], ["Ga", 0.997, 0.4944, 0.9997], ["Ga", 0.1703, 0.8333, 0.9987], ["Ga", 0.0016, 0.001, 0.0015], ["Ga", 0.1634, 0.3335, 0.0002], ["Ga", 0.3356, 0.6682, 0.999], ["Ga", 0.3342, 0.1702, 0.0004], ["Ga", 0.5034, 0.5071, 0.9972], ["Ga", 0.6688, 0.8368, 0.0036], ["Ga", 0.5013, 0.003, 0.9999], ["Ga", 0.6648, 0.3359, 0.9992], ["Ga", 0.8365, 0.6679, 0.0008], ["Ga", 0.8338, 0.1645, 0.0018], ["N", 0.1657, 0.663, 0.0126], ["N", 0.3334, 0.0027, 0.0134], ["N", 0.1677, 0.1701, 0.0143], ["N", 0.3346, 0.5007, 0.0122], ["N", 0.4987, 0.8346, 0.0142], ["N", 0.499, 0.3395, 0.0134], ["N", 0.6685, 0.6666, 0.0136], ["N", 0.8362, 0.0002, 0.0154], ["N", 0.6674, 0.1696, 0.0132], ["N", 0.8337, 0.5001, 0.0134], ["N", 0.0041, 0.8338, 0.0133], ["N", 0.9997, 0.3321, 0.0149], ["Ga", 0.1665, 0.6659, 0.0544], ["Ga", 0.3331, 0.0004, 0.0548], ["Ga", 0.1673, 0.1677, 0.0553], ["Ga", 0.334, 0.5001, 0.0544], ["Ga", 0.4988, 0.8334, 0.0554], ["Ga", 0.4998, 0.3346, 0.0547], ["Ga", 0.6663, 0.6652, 0.0552], ["Ga", 0.8344, 0.0005, 0.0562], ["Ga", 0.6664, 0.1673, 0.0549], ["Ga", 0.8334, 0.4995, 0.0549], ["Ga", 0.0012, 0.8334, 0.055], ["Ga", 0.0005, 0.3336, 0.0556], ["N", 0.0, 0.5, 0.0688], ["N", 0.1667, 0.8333, 0.0688], ["N", 0.0, 0.0, 0.0688], ["N", 0.1667, 0.3333, 0.0688], ["N", 0.3333, 0.6667, 0.0688], ["N", 0.3333, 0.1667, 0.0688], ["N", 0.5, 0.5, 0.0688], ["N", 0.6667, 0.8333, 0.0688], ["N", 0.5, 0.0, 0.0688], ["N", 0.6667, 0.3333, 0.0688], ["N", 0.8333, 0.6667, 0.0688], ["N", 0.8333, 0.1667, 0.0688], ["Ga", 0.0, 0.5, 0.1104], ["Ga", 0.1667, 0.8333, 0.1104], ["Ga", 0.0, 0.0, 0.1104], ["Ga", 0.1667, 0.3333, 0.1104], ["Ga", 0.3333, 0.6667, 0.1104], ["Ga", 0.3333, 0.1667, 0.1104], ["Ga", 0.5, 0.5, 0.1104], ["Ga", 0.6667, 0.8333, 0.1104], ["Ga", 0.5, 0.0, 0.1104], ["Ga", 0.6667, 0.3333, 0.1104], ["Ga", 0.8333, 0.6667, 0.1104], ["Ga", 0.8333, 0.1667, 0.1104], ["N", 0.1667, 0.6667, 0.124], ["N", 0.3333, 1.0, 0.124], ["N", 0.1667, 0.1667, 0.124], ["N", 0.3333, 0.5, 0.124], ["N", 0.5, 0.8333, 0.124], ["N", 0.5, 0.3333, 0.124], ["N", 0.6667, 0.6667, 0.124], ["N", 0.8333, 1.0, 0.124], ["N", 0.6667, 0.1667, 0.124], ["N", 0.8333, 0.5, 0.124], ["N", 0.0, 0.8333, 0.124], ["N", 1.0, 0.3333, 0.124], ["Ga", 0.1667, 0.6667, 0.1656], ["Ga", 0.3333, 1.0, 0.1656], ["Ga", 0.1667, 0.1667, 0.1656], ["Ga", 0.3333, 0.5, 0.1656], ["Ga", 0.5, 0.8333, 0.1656], ["Ga", 0.5, 0.3333, 0.1656], ["Ga", 0.6667, 0.6667, 0.1656], ["Ga", 0.8333, 1.0, 0.1656], ["Ga", 0.6667, 0.1667, 0.1656], ["Ga", 0.8333, 0.5, 0.1656], ["Ga", 0.0, 0.8333, 0.1656], ["Ga", 1.0, 0.3333, 0.1656], ["N", 0.0, 0.5, 0.1793], ["N", 0.1667, 0.8333, 0.1793], ["N", 0.0, 0.0, 0.1793], ["N", 0.1667, 0.3333, 0.1793], ["N", 0.3333, 0.6667, 0.1793], ["N", 0.3333, 0.1667, 0.1793], ["N", 0.5, 0.5, 0.1793], ["N", 0.6667, 0.8333, 0.1793], ["N", 0.5, 0.0, 0.1793], ["N", 0.6667, 0.3333, 0.1793], ["N", 0.8333, 0.6667, 0.1793], ["N", 0.8333, 0.1667, 0.1793], ["Ga", 0.0, 0.5, 0.2209], ["Ga", 0.1667, 0.8333, 0.2209], ["Ga", 0.0, 0.0, 0.2209], ["Ga", 0.1667, 0.3333, 0.2209], ["Ga", 0.3333, 0.6667, 0.2209], ["Ga", 0.3333, 0.1667, 0.2209], ["Ga", 0.5, 0.5, 0.2209], ["Ga", 0.6667, 0.8333, 0.2209], ["Ga", 0.5, 0.0, 0.2209], ["Ga", 0.6667, 0.3333, 0.2209], ["Ga", 0.8333, 0.6667, 0.2209], ["Ga", 0.8333, 0.1667, 0.2209], ["N", 0.1667, 0.6667, 0.2345], ["N", 0.3333, 1.0, 0.2345], ["N", 0.1667, 0.1667, 0.2345], ["N", 0.3333, 0.5, 0.2345], ["N", 0.5, 0.8333, 0.2345], ["N", 0.5, 0.3333, 0.2345], ["N", 0.6667, 0.6667, 0.2345], ["N", 0.8333, 1.0, 0.2345], ["N", 0.6667, 0.1667, 0.2345], ["N", 0.8333, 0.5, 0.2345], ["N", 0.0, 0.8333, 0.2345], ["N", 1.0, 0.3333, 0.2345], ["H", 0.3333, 1.0, 0.2562], ["H", 0.1667, 0.1667, 0.2562], ["H", 0.3333, 0.5, 0.2562], ["H", 0.5, 0.8333, 0.2562], ["H", 0.6667, 0.6667, 0.2562], ["H", 0.6667, 0.1667, 0.2562], ["H", 0.8333, 0.5, 0.2562], ["H", 0.0, 0.8333, 0.2562], ["H", 1.0, 0.3333, 0.2562], ["O", 0.1525, 0.7475, 0.8628], ["Nb", 0.5109, 0.8483, 0.6544], ["O", 0.0356, 0.0224, 0.9631], ["Zr", 0.5021, 0.3487, 0.9342], ["O", 0.1008, 0.3425, 0.8018], ["O", 0.0875, 0.4294, 0.9091], ["O", 0.0418, 0.5496, 0.8096], ["Nb", 0.0619, 0.1631, 0.8739], ["O", 0.3711, 0.4424, 0.8101], ["O", 0.5139, 0.5433, 0.9559], ["O", 0.1852, 0.8889, 0.8007], ["O", 0.0918, 0.5993, 0.7456], ["O", 0.2402, 0.8092, 0.7073], ["O", 0.8496, 0.176, 0.6366], ["Nb", 0.4219, 0.929, 0.7234], ["O", 0.3459, 0.083, 0.8539], ["O", 0.5199, 0.841, 0.9193], ["O", 0.3014, 0.232, 0.7439], ["Zr", 0.178, 0.7219, 0.7855], ["O", 0.0409, 0.9976, 0.86], ["O", 0.7857, 0.2408, 0.9122], ["O", 0.9676, 0.2299, 0.8519], ["O", 0.6777, 0.508, 0.9096], ["Nb", 0.0748, 0.6107, 0.8912], ["O", 0.0326, 0.0619, 0.6369], ["O", 0.664, 0.2733, 0.8503], ["Nb", 0.491, 0.2441, 0.8396], ["O", 0.2026, 0.8217, 0.9607], ["O", 0.5169, 0.7345, 0.6821], ["O", 0.8543, 0.6776, 0.9613], ["O", 0.6317, 0.3211, 0.6894], ["O", 0.2387, 0.3012, 0.8649], ["O", 0.5015, 0.8267, 0.7339], ["O", 0.6327, 0.3494, 0.962], ["O", 0.9504, 0.0153, 0.744], ["O", 0.6162, 0.4069, 0.7484], ["O", 0.1692, 0.3628, 0.6349], ["O", 0.3499, 0.7079, 0.798], ["Nb", 0.2375, 0.328, 0.7804], ["O", 0.9905, 0.3527, 0.6935], ["O", 0.1998, 0.1573, 0.7924], ["O", 0.6758, 0.8405, 0.9649], ["O", 0.1452, 0.3324, 0.9597], ["Nb", 0.1591, 0.1588, 0.9384], ["O", 0.0066, 0.1686, 0.914], ["O", 0.3562, 0.7163, 0.6348], ["O", 0.4678, 0.2063, 0.8015], ["O", 0.2405, 0.6756, 0.913], ["Nb", 0.1037, 0.4547, 0.7239], ["Zr", 0.0176, 0.2405, 0.6589], ["O", 0.3559, 0.668, 0.9593], ["Zr", 0.5027, 0.1594, 0.661], ["Nb", 0.9334, 0.2928, 0.9371], ["O", 0.1077, 0.1615, 0.6892], ["Nb", 0.122, 0.093, 0.7254], ["O", 0.0232, 0.7693, 0.9038], ["O", 0.4306, 0.5772, 0.8971], ["O", 0.5058, 0.0132, 0.6333], ["O", 0.5084, 0.4143, 0.8547], ["Zr", 0.1832, 0.937, 0.8762], ["O", 0.9365, 0.6109, 0.6947], ["O", 0.9592, 0.4834, 0.6369], ["Nb", 0.8462, 0.6686, 0.923], ["O", 0.6618, 0.7552, 0.7854], ["O", 0.1715, 0.0708, 0.9067], ["O", 0.1183, 0.3191, 0.746], ["O", 0.694, 0.7222, 0.7252], ["O", 0.7992, 0.625, 0.6369], ["O", 0.9675, 0.4394, 0.9619], ["O", 0.3292, 0.8802, 0.7616], ["O", 0.2269, 0.524, 0.8512], ["O", 0.046, 0.9061, 0.6971], ["Nb", 0.4722, 0.6418, 0.7961], ["O", 0.3975, 0.5318, 0.7612], ["O", 0.324, 0.9501, 0.9068], ["O", 0.3418, 0.1185, 0.6884], ["O", 0.3473, 0.1638, 0.6354], ["O", 0.1562, 0.8736, 0.6373], ["Zr", 0.485, 0.6263, 0.7181], ["O", 0.3283, 0.1935, 0.9611], ["Nb", 0.3997, 0.5041, 0.8599], ["Zr", 0.8146, 0.8109, 0.7552], ["O", 0.3119, 0.3428, 0.922], ["O", 0.9498, 0.4616, 0.8643], ["O", 0.2715, 0.5514, 0.7084], ["O", 0.9432, 0.7341, 0.7515], ["O", 0.1699, 0.9661, 0.7418], ["Zr", 0.1672, 0.025, 0.6602], ["O", 0.6533, 0.3219, 0.6354], ["O", 0.9016, 0.5223, 0.9135], ["O", 0.4718, 0.1135, 0.7391], ["O", 0.5122, 0.6605, 0.8378], ["O", 0.5318, 0.2478, 0.9029], ["Zr", 0.8156, 0.488, 0.6594], ["O", 0.8475, 0.1517, 0.9634], ["O", 0.4656, 0.4448, 0.7059], ["O", 0.487, 0.9932, 0.9613], ["Nb", 0.0557, 0.4257, 0.834], ["Zr", 0.7275, 0.355, 0.8905], ["Nb", 0.0513, 0.7569, 0.7175], ["O", 0.7537, 0.7736, 0.9143], ["Nb", 0.5889, 0.7376, 0.9342], ["O", 0.5138, 0.9903, 0.6854], ["Zr", 0.3123, 0.0544, 0.7748], ["Nb", 0.3548, 0.8626, 0.9364], ["O", 0.6596, 0.8649, 0.6337], ["Zr", 0.2694, 0.5027, 0.9298], ["Nb", 0.5072, 0.3103, 0.7211]]}, "structure_after_r2scan": {"lattice_angstrom": [[9.567, 5.524, 0.0], [-9.567, 5.524, 0.0], [0.0, 0.0, 47.037]], "sites_fractional": [["Ga", 0.9956, 0.4972, 0.5982], ["Ga", 0.1647, 0.8349, 0.5983], ["Ga", 0.0016, 0.005, 0.5987], ["Ga", 0.1656, 0.335, 0.5968], ["Ga", 0.3326, 0.672, 0.5961], ["Ga", 0.3318, 0.1643, 0.5974], ["Ga", 0.5001, 0.5014, 0.5902], ["Ga", 0.6678, 0.8388, 0.5951], ["Ga", 0.4995, 0.0013, 0.5939], ["Ga", 0.6674, 0.3321, 0.5962], ["Ga", 0.8314, 0.663, 0.5991], ["Ga", 0.8334, 0.1679, 0.5975], ["N", 0.1625, 0.6664, 0.5841], ["N", 0.3307, 0.9992, 0.5823], ["N", 0.1688, 0.1693, 0.5833], ["N", 0.3332, 0.5035, 0.5833], ["N", 0.4998, 0.8342, 0.5813], ["N", 0.4989, 0.3331, 0.5831], ["N", 0.6679, 0.6694, 0.5835], ["N", 0.8365, 0.0028, 0.583], ["N", 0.6687, 0.1678, 0.5822], ["N", 0.8313, 0.4999, 0.5827], ["N", 0.9952, 0.8335, 0.5847], ["N", 0.9999, 0.3349, 0.5828], ["Ga", 0.165, 0.6667, 0.5422], ["Ga", 0.3322, 0.9993, 0.5413], ["Ga", 0.1666, 0.1665, 0.5419], ["Ga", 0.3314, 0.5002, 0.5409], ["Ga", 0.4999, 0.8335, 0.5406], ["Ga", 0.4997, 0.3312, 0.5409], ["Ga", 0.6693, 0.6688, 0.5411], ["Ga", 0.8351, 0.0015, 0.5417], ["Ga", 0.668, 0.167, 0.5412], ["Ga", 0.8337, 0.5004, 0.5417], ["Ga", 0.9992, 0.8337, 0.5427], ["Ga", 0.9994, 0.3337, 0.5418], ["N", 0.0, 0.5, 0.5277], ["N", 0.1667, 0.8333, 0.5277], ["N", 0.0, 0.0, 0.5277], ["N", 0.1667, 0.3333, 0.5277], ["N", 0.3333, 0.6667, 0.5277], ["N", 0.3333, 0.1667, 0.5277], ["N", 0.5, 0.5, 0.5277], ["N", 0.6667, 0.8333, 0.5277], ["N", 0.5, 0.0, 0.5277], ["N", 0.6667, 0.3333, 0.5277], ["N", 0.8333, 0.6667, 0.5277], ["N", 0.8333, 0.1667, 0.5277], ["Ga", 0.0, 0.5, 0.4861], ["Ga", 0.1667, 0.8333, 0.4861], ["Ga", 0.0, 0.0, 0.4861], ["Ga", 0.1667, 0.3333, 0.4861], ["Ga", 0.3333, 0.6667, 0.4861], ["Ga", 0.3333, 0.1667, 0.4861], ["Ga", 0.5, 0.5, 0.4861], ["Ga", 0.6667, 0.8333, 0.4861], ["Ga", 0.5, 0.0, 0.4861], ["Ga", 0.6667, 0.3333, 0.4861], ["Ga", 0.8333, 0.6667, 0.4861], ["Ga", 0.8333, 0.1667, 0.4861], ["N", 0.1667, 0.6667, 0.4725], ["N", 0.3333, 1.0, 0.4725], ["N", 0.1667, 0.1667, 0.4725], ["N", 0.3333, 0.5, 0.4725], ["N", 0.5, 0.8333, 0.4725], ["N", 0.5, 0.3333, 0.4725], ["N", 0.6667, 0.6667, 0.4725], ["N", 0.8333, 1.0, 0.4725], ["N", 0.6667, 0.1667, 0.4725], ["N", 0.8333, 0.5, 0.4725], ["N", 0.0, 0.8333, 0.4725], ["N", 1.0, 0.3333, 0.4725], ["Ga", 0.1667, 0.6667, 0.4309], ["Ga", 0.3333, 1.0, 0.4309], ["Ga", 0.1667, 0.1667, 0.4309], ["Ga", 0.3333, 0.5, 0.4309], ["Ga", 0.5, 0.8333, 0.4309], ["Ga", 0.5, 0.3333, 0.4309], ["Ga", 0.6667, 0.6667, 0.4309], ["Ga", 0.8333, 1.0, 0.4309], ["Ga", 0.6667, 0.1667, 0.4309], ["Ga", 0.8333, 0.5, 0.4309], ["Ga", 0.0, 0.8333, 0.4309], ["Ga", 1.0, 0.3333, 0.4309], ["N", 0.0, 0.5, 0.4172], ["N", 0.1667, 0.8333, 0.4172], ["N", 0.0, 0.0, 0.4172], ["N", 0.1667, 0.3333, 0.4172], ["N", 0.3333, 0.6667, 0.4172], ["N", 0.3333, 0.1667, 0.4172], ["N", 0.5, 0.5, 0.4172], ["N", 0.6667, 0.8333, 0.4172], ["N", 0.5, 0.0, 0.4172], ["N", 0.6667, 0.3333, 0.4172], ["N", 0.8333, 0.6667, 0.4172], ["N", 0.8333, 0.1667, 0.4172], ["Ga", 0.0, 0.5, 0.3756], ["Ga", 0.1667, 0.8333, 0.3756], ["Ga", 0.0, 0.0, 0.3756], ["Ga", 0.1667, 0.3333, 0.3756], ["Ga", 0.3333, 0.6667, 0.3756], ["Ga", 0.3333, 0.1667, 0.3756], ["Ga", 0.5, 0.5, 0.3756], ["Ga", 0.6667, 0.8333, 0.3756], ["Ga", 0.5, 0.0, 0.3756], ["Ga", 0.6667, 0.3333, 0.3756], ["Ga", 0.8333, 0.6667, 0.3756], ["Ga", 0.8333, 0.1667, 0.3756], ["N", 0.1667, 0.6667, 0.362], ["N", 0.3333, 1.0, 0.362], ["N", 0.1667, 0.1667, 0.362], ["N", 0.3333, 0.5, 0.362], ["N", 0.5, 0.8333, 0.362], ["N", 0.5, 0.3333, 0.362], ["N", 0.6667, 0.6667, 0.362], ["N", 0.8333, 1.0, 0.362], ["N", 0.6667, 0.1667, 0.362], ["N", 0.8333, 0.5, 0.362], ["N", 0.0, 0.8333, 0.362], ["N", 1.0, 0.3333, 0.362], ["H", 0.3333, 1.0, 0.3403], ["H", 0.1667, 0.1667, 0.3403], ["H", 0.3333, 0.5, 0.3403], ["H", 0.5, 0.8333, 0.3403], ["H", 0.6667, 0.6667, 0.3403], ["H", 0.6667, 0.1667, 0.3403], ["H", 0.8333, 0.5, 0.3403], ["H", 0.0, 0.8333, 0.3403], ["H", 1.0, 0.3333, 0.3403], ["Ga", 0.9967, 0.4921, 0.9992], ["Ga", 0.1706, 0.8308, 0.9986], ["Ga", 0.0017, 0.9989, 0.0014], ["Ga", 0.1632, 0.3314, 0.0002], ["Ga", 0.3358, 0.6662, 0.999], ["Ga", 0.3341, 0.1682, 0.0004], ["Ga", 0.5032, 0.5049, 0.9973], ["Ga", 0.6689, 0.835, 0.0035], ["Ga", 0.5012, 0.001, 0.9996], ["Ga", 0.6645, 0.3338, 0.9989], ["Ga", 0.8365, 0.666, 0.0006], ["Ga", 0.8337, 0.1627, 0.0018], ["N", 0.1656, 0.6607, 0.0125], ["N", 0.3336, 0.0009, 0.0132], ["N", 0.1677, 0.1683, 0.0142], ["N", 0.3344, 0.4987, 0.0122], ["N", 0.4991, 0.8329, 0.014], ["N", 0.4992, 0.3377, 0.0132], ["N", 0.6686, 0.6649, 0.0135], ["N", 0.8364, 0.9985, 0.0153], ["N", 0.6672, 0.1677, 0.0131], ["N", 0.8338, 0.498, 0.0131], ["N", 0.0044, 0.8319, 0.0132], ["N", 0.9996, 0.3304, 0.0147], ["Ga", 0.1663, 0.6655, 0.0544], ["Ga", 0.3331, 0.0001, 0.0548], ["Ga", 0.1673, 0.1676, 0.0553], ["Ga", 0.3339, 0.4998, 0.0544], ["Ga", 0.4989, 0.8333, 0.0553], ["Ga", 0.4999, 0.3345, 0.0546], ["Ga", 0.6664, 0.6651, 0.0552], ["Ga", 0.8344, 0.0003, 0.0561], ["Ga", 0.6663, 0.1671, 0.0548], ["Ga", 0.8334, 0.4992, 0.0548], ["Ga", 0.0011, 0.8331, 0.0549], ["Ga", 0.0004, 0.3335, 0.0556], ["N", 0.0, 0.5, 0.0688], ["N", 0.1667, 0.8333, 0.0688], ["N", 0.0, 0.0, 0.0688], ["N", 0.1667, 0.3333, 0.0688], ["N", 0.3333, 0.6667, 0.0688], ["N", 0.3333, 0.1667, 0.0688], ["N", 0.5, 0.5, 0.0688], ["N", 0.6667, 0.8333, 0.0688], ["N", 0.5, 0.0, 0.0688], ["N", 0.6667, 0.3333, 0.0688], ["N", 0.8333, 0.6667, 0.0688], ["N", 0.8333, 0.1667, 0.0688], ["Ga", 0.0, 0.5, 0.1104], ["Ga", 0.1667, 0.8333, 0.1104], ["Ga", 0.0, 0.0, 0.1104], ["Ga", 0.1667, 0.3333, 0.1104], ["Ga", 0.3333, 0.6667, 0.1104], ["Ga", 0.3333, 0.1667, 0.1104], ["Ga", 0.5, 0.5, 0.1104], ["Ga", 0.6667, 0.8333, 0.1104], ["Ga", 0.5, 0.0, 0.1104], ["Ga", 0.6667, 0.3333, 0.1104], ["Ga", 0.8333, 0.6667, 0.1104], ["Ga", 0.8333, 0.1667, 0.1104], ["N", 0.1667, 0.6667, 0.124], ["N", 0.3333, 1.0, 0.124], ["N", 0.1667, 0.1667, 0.124], ["N", 0.3333, 0.5, 0.124], ["N", 0.5, 0.8333, 0.124], ["N", 0.5, 0.3333, 0.124], ["N", 0.6667, 0.6667, 0.124], ["N", 0.8333, 1.0, 0.124], ["N", 0.6667, 0.1667, 0.124], ["N", 0.8333, 0.5, 0.124], ["N", 0.0, 0.8333, 0.124], ["N", 1.0, 0.3333, 0.124], ["Ga", 0.1667, 0.6667, 0.1656], ["Ga", 0.3333, 1.0, 0.1656], ["Ga", 0.1667, 0.1667, 0.1656], ["Ga", 0.3333, 0.5, 0.1656], ["Ga", 0.5, 0.8333, 0.1656], ["Ga", 0.5, 0.3333, 0.1656], ["Ga", 0.6667, 0.6667, 0.1656], ["Ga", 0.8333, 1.0, 0.1656], ["Ga", 0.6667, 0.1667, 0.1656], ["Ga", 0.8333, 0.5, 0.1656], ["Ga", 0.0, 0.8333, 0.1656], ["Ga", 1.0, 0.3333, 0.1656], ["N", 0.0, 0.5, 0.1793], ["N", 0.1667, 0.8333, 0.1793], ["N", 0.0, 0.0, 0.1793], ["N", 0.1667, 0.3333, 0.1793], ["N", 0.3333, 0.6667, 0.1793], ["N", 0.3333, 0.1667, 0.1793], ["N", 0.5, 0.5, 0.1793], ["N", 0.6667, 0.8333, 0.1793], ["N", 0.5, 0.0, 0.1793], ["N", 0.6667, 0.3333, 0.1793], ["N", 0.8333, 0.6667, 0.1793], ["N", 0.8333, 0.1667, 0.1793], ["Ga", 0.0, 0.5, 0.2209], ["Ga", 0.1667, 0.8333, 0.2209], ["Ga", 0.0, 0.0, 0.2209], ["Ga", 0.1667, 0.3333, 0.2209], ["Ga", 0.3333, 0.6667, 0.2209], ["Ga", 0.3333, 0.1667, 0.2209], ["Ga", 0.5, 0.5, 0.2209], ["Ga", 0.6667, 0.8333, 0.2209], ["Ga", 0.5, 0.0, 0.2209], ["Ga", 0.6667, 0.3333, 0.2209], ["Ga", 0.8333, 0.6667, 0.2209], ["Ga", 0.8333, 0.1667, 0.2209], ["N", 0.1667, 0.6667, 0.2345], ["N", 0.3333, 1.0, 0.2345], ["N", 0.1667, 0.1667, 0.2345], ["N", 0.3333, 0.5, 0.2345], ["N", 0.5, 0.8333, 0.2345], ["N", 0.5, 0.3333, 0.2345], ["N", 0.6667, 0.6667, 0.2345], ["N", 0.8333, 1.0, 0.2345], ["N", 0.6667, 0.1667, 0.2345], ["N", 0.8333, 0.5, 0.2345], ["N", 0.0, 0.8333, 0.2345], ["N", 1.0, 0.3333, 0.2345], ["H", 0.3333, 1.0, 0.2562], ["H", 0.1667, 0.1667, 0.2562], ["H", 0.3333, 0.5, 0.2562], ["H", 0.5, 0.8333, 0.2562], ["H", 0.6667, 0.6667, 0.2562], ["H", 0.6667, 0.1667, 0.2562], ["H", 0.8333, 0.5, 0.2562], ["H", 0.0, 0.8333, 0.2562], ["H", 1.0, 0.3333, 0.2562], ["O", 0.1488, 0.7375, 0.8627], ["Nb", 0.5083, 0.8375, 0.6542], ["O", 0.0336, 0.0168, 0.963], ["Zr", 0.5011, 0.3424, 0.934], ["O", 0.1012, 0.3453, 0.8003], ["O", 0.0867, 0.421, 0.9084], ["O", 0.0336, 0.543, 0.8099], ["Nb", 0.0587, 0.1554, 0.8738], ["O", 0.3704, 0.4377, 0.8108], ["O", 0.5124, 0.5373, 0.9558], ["O", 0.1805, 0.8845, 0.8008], ["O", 0.0835, 0.5797, 0.7463], ["O", 0.2266, 0.7923, 0.7042], ["O", 0.8497, 0.1666, 0.6361], ["Nb", 0.4037, 0.9218, 0.7207], ["O", 0.3417, 0.0747, 0.854], ["O", 0.5178, 0.8328, 0.919], ["O", 0.3133, 0.2426, 0.7465], ["Zr", 0.1676, 0.7148, 0.7852], ["O", 0.0378, 0.99, 0.8602], ["O", 0.785, 0.2341, 0.9115], ["O", 0.9664, 0.2204, 0.8508], ["O", 0.6751, 0.4994, 0.9089], ["Nb", 0.0722, 0.6013, 0.8911], ["O", 0.0306, 0.0456, 0.6378], ["O", 0.6566, 0.2669, 0.8491], ["Nb", 0.4827, 0.2365, 0.8392], ["O", 0.2026, 0.8175, 0.9606], ["O", 0.5095, 0.7217, 0.6822], ["O", 0.8516, 0.6691, 0.9611], ["O", 0.6193, 0.3064, 0.6896], ["O", 0.2364, 0.292, 0.8643], ["O", 0.4769, 0.8168, 0.7329], ["O", 0.6322, 0.3419, 0.9614], ["O", 0.9227, 0.0053, 0.7442], ["O", 0.628, 0.4093, 0.7476], ["O", 0.1644, 0.3465, 0.6355], ["O", 0.3471, 0.7121, 0.7966], ["Nb", 0.2412, 0.3275, 0.7812], ["O", 0.9828, 0.3257, 0.6936], ["O", 0.1747, 0.143, 0.7893], ["O", 0.6763, 0.8359, 0.9647], ["O", 0.1441, 0.3269, 0.9596], ["Nb", 0.1583, 0.1524, 0.9384], ["O", 0.0066, 0.1637, 0.914], ["O", 0.354, 0.7072, 0.6344], ["O", 0.4502, 0.196, 0.8011], ["O", 0.2367, 0.6675, 0.9133], ["Nb", 0.0908, 0.44, 0.7232], ["Zr", 0.0134, 0.2185, 0.6587], ["O", 0.3561, 0.6636, 0.9592], ["Zr", 0.4982, 0.146, 0.6606], ["Nb", 0.9314, 0.2869, 0.9369], ["O", 0.0978, 0.1338, 0.6916], ["Nb", 0.1062, 0.1172, 0.7307], ["O", 0.0207, 0.7607, 0.9037], ["O", 0.4257, 0.5696, 0.8971], ["O", 0.5059, 0.0034, 0.6328], ["O", 0.5049, 0.4093, 0.8545], ["Zr", 0.1801, 0.9281, 0.8765], ["O", 0.9288, 0.5624, 0.6969], ["O", 0.9566, 0.4763, 0.6363], ["Nb", 0.8444, 0.6603, 0.9228], ["O", 0.6528, 0.7488, 0.7854], ["O", 0.1708, 0.064, 0.9067], ["O", 0.1147, 0.3031, 0.7452], ["O", 0.6838, 0.7149, 0.7257], ["O", 0.798, 0.6173, 0.637], ["O", 0.9702, 0.4373, 0.9612], ["O", 0.2878, 0.8646, 0.7566], ["O", 0.2196, 0.5137, 0.8508], ["O", 0.0137, 0.8446, 0.6909], ["Nb", 0.4665, 0.6414, 0.7967], ["O", 0.3891, 0.5281, 0.7621], ["O", 0.3222, 0.9406, 0.9066], ["O", 0.3349, 0.0795, 0.6878], ["O", 0.3424, 0.1519, 0.6362], ["O", 0.1581, 0.8594, 0.6363], ["Zr", 0.4753, 0.6184, 0.7184], ["O", 0.3276, 0.1887, 0.9611], ["Nb", 0.3942, 0.496, 0.86], ["Zr", 0.8085, 0.8018, 0.7554], ["O", 0.3101, 0.3357, 0.9217], ["O", 0.9448, 0.4522, 0.8642], ["O", 0.2585, 0.5341, 0.7078], ["O", 0.9424, 0.7302, 0.7504], ["O", 0.1532, 0.9839, 0.7388], ["Zr", 0.1583, 0.9954, 0.6619], ["O", 0.6513, 0.3127, 0.6351], ["O", 0.8982, 0.5135, 0.9131], ["O", 0.4598, 0.1045, 0.7394], ["O", 0.5027, 0.6559, 0.8382], ["O", 0.5289, 0.2401, 0.9025], ["Zr", 0.8116, 0.4762, 0.6589], ["O", 0.8456, 0.1478, 0.9633], ["O", 0.4625, 0.4391, 0.7067], ["O", 0.4876, 0.9882, 0.961], ["Nb", 0.0486, 0.4171, 0.8334], ["Zr", 0.7242, 0.3465, 0.8897], ["Nb", 0.036, 0.7294, 0.7154], ["O", 0.7496, 0.7622, 0.9138], ["Nb", 0.5882, 0.7315, 0.9344], ["O", 0.5135, 0.9779, 0.6846], ["Zr", 0.2967, 0.0467, 0.773], ["Nb", 0.3544, 0.8558, 0.9365], ["O", 0.6573, 0.8539, 0.6338], ["Zr", 0.2665, 0.496, 0.93], ["Nb", 0.5072, 0.3073, 0.7226]]}, "definitions": "The barrier for holes is the channel's valence edge less the insulator's, and that for electrons is the insulator's conduction edge less the channel's. By our own rule, the glass's valence edge passes over one filled level for every 20 anions, which in oxides usually puts it 0.2 to 0.7 eV under the highest, and with nitrogen can put it further. Its conduction edge passes over up to as many empty levels that are spread over fewer than ten atoms.", "run_times": ["r²SCAN and HSE06 on the channel's crystal (4 atoms): 11 s on 16 vCPUs (Intel Xeon).", "melt, quench and vibrations of the glass with PET-MAD, 6 runs (99 atoms): 1,714 to 1,851 s each on 4 vCPUs (AMD EPYC).", "r²SCAN relaxation of the glass in the DFT code, 6 runs (99 atoms): 218 to 491 s each on 16 vCPUs (Intel Xeon).", "levels of the glass in the DFT code, once with HSE06 and twice with dielectric-dependent PBE0, 6 runs (99 atoms): 232 to 501 s each on 16 vCPUs (AMD EPYC, Intel Xeon).", "melt and quench of the insulator on the channel with PET-MAD, 10 runs (276 atoms): 976 to 2,521 s each on 16 vCPUs (AMD EPYC, Intel Xeon).", "r²SCAN relaxation of the stack in the DFT code, 10 runs (366 atoms): 465 to 1,116 s each on 16 vCPUs (Intel Xeon)."]}